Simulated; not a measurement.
{"formula": "Nb5Cu", "space_group": "Cmmm", "property": "Bader charges", "method": {"name": "r²SCAN, with Bader's analysis of the density", "program": "our DFT code", "known_error": "In our tests on over 100 crystals, our DFT code's and VASP's mean charges of an element differed by 0.01 e in the median, and by about 0.3 e at most, in perchlorates, where our DFT code's match a calculation with all the electrons."}, "notes": ["Sites are numbered by element in the order of the structure's list, and are given only where an element's atoms differ by 0.05 e or more.", "A Bader charge is not an oxidation state: in a salt it's usually smaller, and in an alloy it also counts how the atoms share the space.", "Our own script averages the atoms' charges, and gives any maximum of the density on a bond between two like atoms of a non-metal or metalloid to those atoms.", "Electrons between the atoms, as in an electride, count as an atom's unless the density has a maximum there."], "caution": "The crystal's structure or ground state is in some doubt; see the notes after the results.", "structure": {"cell": {"a": 4.527, "b": 13.37, "c": 3.373}, "sites": [["Nb", "2a", 0, 0, 0], ["Nb", "4i", 0, 0.3346, 0], ["Nb", "4j", 0, 0.1614, 0.5], ["Cu", "2c", 0.5, 0, 0.5]], "relaxed_in": "r²SCAN", "starting_structure": "a calculated one from the Alexandria database"}, "values": {"mean_charges_e": {"Nb": 0.17, "Cu": -0.87}, "charges_of_unlike_sites_e": {"Nb1": 0.33, "Nb2": 0.25, "Nb3": 0.02}, "mean_basin_volumes_Å3": {"Nb": 17.2, "Cu": 16.1}}, "ground_state": {"method": "r²SCAN", "program": "our DFT code", "energy_above_hull_meV_per_atom": 71, "magnetic_order": "none"}, "notes_on_the_results": {"notes": ["The remaining notes are on the crystal's structure and ground state.", "Another structure of this formula, one from Alexandria in space group P4/mmm, lies 21 meV per atom below the crystal."]}, "run_times": {"this_property": ["Our DFT code, r²SCAN single point with Bader charges (6 atoms, 864 k-points): 37 s on 4 vCPUs (Intel Xeon)."]}}